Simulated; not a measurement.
{"formula": "Ni3Zn", "space_group": "C2/m", "property": "relaxed structure and formation energy", "method": {"name": "r²SCAN", "program": "dft", "known_error": "On magnetic metals in our tests, it missed measured formation enthalpies by 0.08 eV per atom and volumes by 2% on average. Its competing phases and elements may have used any of our builds. Put on one zero, their energies agreed within 0.13 meV per atom in nine of ten, but about one magnetic run in fifty ended in another state."}, "notes": ["A learned potential took the relaxation's first steps, and DFT finished it. No distortion of lower symmetry was looked for, except any that an order of spins or orbitals brings, so the crystal may be unstable against one.", "The hull is built from a list of measured and predicted phases of these elements, in the same method. Most of those were relaxed by a learned potential and then loosely by DFT, which in a few left the potential's cell as it was.", "In our tests the cohesive energies of 22 transition metals missed by 0.4 eV per atom on average, and a compound carries its elements' errors in proportion.", "The states at the Fermi level are averaged over about 0.1 eV.", "A label such as Ni1 counts that element's sites, in the structure's order.", "The formation energy is relative to ferromagnetic fcc Ni and hcp Zn.", "r²SCAN can give a metal moments that are too large, or that the real one lacks, and can choose the wrong order."], "structure": {"cell": {"a": 8.268, "b": 2.521, "c": 4.298, "beta": 100.46}, "sites": [["Ni", "2a", 0, 0, 0], ["Ni", "4i", 0.2512, 0, 0.7573], ["Zn", "2d", 0, 0.5, 0.5]], "relaxed_in": "r²SCAN", "before_relaxation": {"source": "a calculated one from the Alexandria database", "space_group": "C2/m", "cell": {"a": 8.354, "b": 2.548, "c": 4.363, "beta": 100.31}, "sites": [["Ni", "2a", 0, 0, 0], ["Ni", "4i", 0.2518, 0, 0.7565], ["Zn", "2d", 0, 0.5, 0.5]]}}, "values": {"formation_energy_eV_per_atom": -0.09, "energy_above_hull_meV_per_atom": 37, "cohesive_energy_eV_per_atom": 3.95, "band_gap_eV": 0.0, "states_at_fermi_level_per_eV_per_atom": 0.89, "unenhanced_sommerfeld_coefficient_mJ_per_K2_per_mol_of_atoms": 2.1, "density_g_per_cm3": 9.1, "volume_Å3_per_atom": 11.01, "magnetic_order": "ferromagnetic", "kind_of_order_is_decided_in_this_method": true, "net_moment_μB_per_formula_unit": 1.38, "dimensions_of_bonding": 3, "is_polar": false, "nearest_neighbours_Å": {"Ni–Ni": 2.44, "Ni–Zn": 2.49}, "neighbours": {"Ni1": "8 Ni (4 at 2.48, 2 at 2.49 and 2 at 2.52 Å) and 4 Zn at 2.49 Å [cuboctahedron]", "Ni2": "9 Ni at 2.44 to 2.54 Å and 3 Zn at 2.51 Å [cuboctahedron]", "Zn": "10 Ni (4 at 2.49 and 6 at 2.51 Å) and 2 Zn at 2.52 Å [cuboctahedron]"}, "lowest_mixture_of_other_formulas": [{"formula": "NiZn", "space_group": "P4/mmm", "share_of_atoms": 0.5, "formation_energy_eV_per_atom": -0.254, "structure_is_from": "the Materials Project"}, {"formula": "Ni", "share_of_atoms": 0.5}], "energy_above_that_mixture_meV_per_atom": 37}, "notes_on_the_results": {"notes": ["Another structure of this formula, one from the Materials Project in space group I4/mmm, lies 17 meV per atom below the crystal. That structure has a formation energy of −0.107 eV per atom and 11.0 Å³ per atom, and is listed with 4 atoms in its primitive cell. On its own mesh of k-points, that structure's gap is zero in r²SCAN."]}, "run_times": {"relaxation_and_ground_state": ["The learned potential PET-OMat, first guess at the structure, which DFT may not use (4 atoms): 9 s on 4 vCPUs (AMD EPYC).", "r²SCAN single point, 12 runs: from 7 s (4 atoms, 768 k-points, light settings) to 38 s (4 atoms, 768 k-points, spin-polarised, light settings) on 4 vCPUs (Intel Xeon), summing to 4.9 min.", "r²SCAN single point, 5 runs (8 atoms, spin-polarised): from 11 s (384 k-points, light settings) to 43 s (2,560 k-points) on 16 vCPUs (Intel Xeon), summing to 97 s.", "r²SCAN relaxation, 3 runs (spin-polarised, 5 steps): from 9 s (8 atoms, 480 k-points) to 51 s (4 atoms, 5,120 k-points) on 16 vCPUs, summing to 74 s.", "r²SCAN single point with band energies, 2 runs (4 atoms, 5,120 k-points, bands at 676 k-points, spin-polarised): 41 to 43 s each on 16 vCPUs (Intel Xeon).", "Together these used 88 vCPU-minutes."]}}